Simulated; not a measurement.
{"formula": "CaMn3Cl8", "space_group": "R-3m", "property": "relaxed structure and formation energy", "method": {"name": "r²SCAN+U+rVV10 (U = 1.7 eV on Mn)", "program": "dft", "known_error": "On oxides and halides with a U in our tests, it missed measured formation enthalpies by 0.03 eV per atom and volumes by 2% on average. Its competing phases and elements may have used any of our builds. Put on one zero, their energies agreed within 0.13 meV per atom in nine of ten, but about one magnetic run in fifty ended in another state."}, "notes": ["A learned potential took the relaxation's first steps, and DFT finished it. No distortion of lower symmetry was looked for, except any that an order of spins or orbitals brings, so the crystal may be unstable against one.", "The hull is built from a list of measured and predicted phases of these elements, in the same method. Most of those were relaxed by a learned potential and then loosely by DFT, which in a few left the potential's cell as it was.", "The energies of the metals with a U, and of O₂, F₂ and Cl₂, each have a shift that is fitted to measured formation enthalpies.", "A label such as Cl1 counts that element's sites, in the structure's order.", "The formation energy is relative to fcc Ca, Mn's fitted energy and Cl₂'s fitted energy.", "Its gap is called direct or indirect in the zone of the magnetic cell, which is twice as large as the crystal's primitive cell and folds its bands.", "In our tests on five chlorides and bromides, the gap in r²SCAN with a U was up to 1.5 eV too narrow.", "r²SCAN+U+rVV10 can choose the wrong magnetic order, or give one to a crystal that really has none."], "caution": "Some of these results are doubtful; see the notes after them.", "values": {"formation_energy_eV_per_atom": -1.89, "energy_above_hull_meV_per_atom": 20, "band_gap_eV": 4.14, "gap_is_direct": true, "least_direct_gap_eV": 4.14, "density_g_per_cm3": 2.82, "volume_Å3_per_atom": 23.98, "magnetic_order": "antiferromagnetic", "kind_of_order_is_decided_in_this_method": false, "net_moment_μB_per_formula_unit": 0.0, "dimensions_of_bonding": 2, "is_polar": false, "nearest_neighbours_Å": {"Mn–Cl": 2.55, "Ca–Cl": 2.7}, "neighbours": {"Ca": "6 Cl at 2.70 Å [CaCl₆ octahedron, angles 85 to 95°]", "Mn": "6 Cl (4 at 2.55 and 2 at 2.59 Å) [MnCl₆ octahedron, angles 85 to 95°]", "Cl1": "3 Mn at 2.59 Å", "Cl2": "2 Mn at 2.55 Å and 1 Ca at 2.70 Å"}, "shortest_distances_of_other_pairs_Å": {"Ca–Mn": 3.78, "Mn–Mn": 3.78}, "lowest_mixture_of_other_formulas": [{"formula": "MnCl2", "space_group": "R-3m", "share_of_atoms": 0.75, "formation_energy_eV_per_atom": -1.635, "structure_is_from": "the Materials Project"}, {"formula": "CaCl2", "space_group": "Pbca", "share_of_atoms": 0.25, "formation_energy_eV_per_atom": -2.734, "structure_is_by_analogy": true}], "energy_above_that_mixture_meV_per_atom": 20}, "structure": {"cell": {"a": 7.57, "c": 17.396}, "sites": [["Ca", "3a", 0, 0, 0], ["Mn", "9e", 0.5, 0, 0], ["Cl", "6c", 0, 0, 0.2538], ["Cl", "18h", 0.1576, 0.8424, 0.5862]], "relaxed_in": "r²SCAN+U+rVV10 (U = 1.7 eV on Mn)", "before_relaxation": {"source": "a calculated one from the Alexandria database", "space_group": "C2/m", "cell": {"a": 13.195, "b": 7.62, "c": 7.871, "beta": 124.72}, "sites": [["Ca", "2a", 0, 0, 0], ["Mn", "2b", 0, 0.5, 0], ["Mn", "4e", 0.25, 0.25, 0], ["Cl", "4i", 0.2502, 0, 0.2164], ["Cl", "4i", 0.2612, 0, 0.7874], ["Cl", "8j", 0.0148, 0.2648, 0.7835]]}}, "notes_on_the_results": {"notes": ["The crystal's relaxation began in space group C2/m with 12 atoms in the primitive cell, and ended within 0.03 Å of the higher symmetry of space group R-3m.", "Through its 6 Cl, Ca shares edges with 6 Mn. Through its 6 Cl, Mn shares edges with 2 Ca and 4 Mn.", "The strongest bonds, judged by their lengths, form layers, and the shortest contact between those is Cl–Cl at 3.64 Å.", "The CaCl₂ in the mixture lies 10 meV per atom below a measured form, which is in space group Pnnm (COD 1011280).", "No other structure of this formula was found to lie lower.", "The magnetic order is undecided, since the lowest states are too close to rank with confidence.", "The gap depends on the order: in r²SCAN+U+rVV10 and on the same k-points, another state, with a net moment of 15.0 μB per formula unit, has a gap that is 0.19 eV narrower.", "Occupations of the d shells' natural orbitals, out of 1 for each spin, with U = 1.7 eV on Mn: Mn, majority 1.00 × 5 and minority 0.10, 0.09, 0.02 × 3."]}, "run_times": {"relaxation_and_ground_state": ["The learned potential PET-OMat, first guess at the structure, which DFT may not use (12 atoms): 7 s on 4 vCPUs (AMD EPYC).", "r²SCAN+U+rVV10 single point, 6 runs (12 atoms, spin-polarised): from 9 s (24 k-points, light settings) to 14 s (3×3×3 k-mesh) on 4 vCPUs (AMD EPYC), summing to 69 s.", "r²SCAN+U+rVV10 single point, 10 runs (spin-polarised, light settings): from 8 s (24 atoms, 15 k-points) to 11 s (24 atoms, 18 k-points) on 16 vCPUs (AMD EPYC), summing to 96 s.", "r²SCAN+U+rVV10 relaxation, 7 runs (spin-polarised): from 9 s (12 atoms, 36 k-points, 2 steps) to 18 s (24 atoms, 72 k-points, 2 steps) on 16 vCPUs (AMD EPYC), summing to 1.7 min.", "r²SCAN+U+rVV10 single point with band energies, 2 runs (24 atoms, 72 k-points, spin-polarised): 18 s (bands at 3 k-points) and 31 s (bands at 26 k-points) on 16 vCPUs (AMD EPYC).", "Together these used 71 vCPU-minutes."]}}